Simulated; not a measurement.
{"formula": "Nb2RuSi2", "space_group": "C2/m", "property": "band gap", "method": {"name": "HSE06, without phonons or spin–orbit coupling", "program": "dft", "known_error": "In our tests HSE06 closed several narrow gaps, of up to 0.3 eV, and an optical one of 0.75 eV. A zero can also be false where the real crystal has a lower symmetry."}, "structure": {"cell": {"a": 9.885, "b": 3.825, "c": 9.14, "beta": 118.57}, "sites": [["Nb", "4i", 0.0133, 0, 0.1819], ["Nb", "4i", 0.1871, 0, 0.5989], ["Ru", "4i", 0.2788, 0, 0.13], ["Si", "4i", 0.364, 0, 0.927], ["Si", "4i", 0.4774, 0, 0.618]], "relaxed_in": "r²SCAN", "starting_structure": "a calculated one from the Alexandria database"}, "values": {"band_gap_eV": 0.0}, "ground_state": {"method": "r²SCAN", "program": "dft", "energy_above_hull_meV_per_atom": 57, "band_gap_eV": 0.0, "magnetic_order": "none"}, "run_times": {"this_property": ["HSE06 single point with band energies (10 atoms, 108 k-points, bands at 14 k-points): 19 s on 16 vCPUs (AMD EPYC)."]}}